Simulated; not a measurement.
{"formula": "BaPbOsO6", "space_group": "P312", "property": "relaxed structure and formation energy", "method": {"name": "r²SCAN", "program": "dft", "known_error": "On oxides and halides in our tests, it missed measured formation enthalpies by 0.07 eV per atom and volumes by 1% on average. Its competing phases and elements may have used any of our builds. Put on one zero, their energies agreed within 0.13 meV per atom in nine of ten, but about one magnetic run in fifty ended in another state."}, "notes": ["A learned potential took the relaxation's first steps, and DFT finished it. No distortion of lower symmetry was looked for, except any that an order of spins or orbitals brings, so the crystal may be unstable against one.", "The values with spin–orbit coupling rest on a further run, with no atom moved. All the others leave it out. In our tests on four compounds of Pb, formation energies lay 0.12 eV per atom below measured enthalpies on average without the coupling, and 0.03 below with it.", "The hull is built from a list of measured and predicted phases of these elements, in the same method. Most of those were relaxed by a learned potential and then loosely by DFT, which in a few left the potential's cell as it was.", "In our tests the cohesive energies of 22 transition metals missed by 0.4 eV per atom on average, and a compound carries its elements' errors in proportion.", "Without spin–orbit coupling, which lowers free atoms of Tl, Pb, Bi and Po, the cohesive energy is too high.", "The formation energy is relative to bcc Ba, fcc Pb, hcp Os and O₂ molecules.", "Our list of phases has no other structure of this formula, so none was compared.", "With spin–orbit coupling a gap in r²SCAN is usually too narrow, so it needn't be nearer the real one than the gap without."], "structure": {"cell": {"a": 5.695, "c": 5.438}, "sites": [["Ba", "1a", 0, 0, 0], ["Pb", "1d", "1/3", "2/3", 0.5], ["Os", "1f", "2/3", "1/3", 0.5], ["O", "6l", 0.4, 0.0603, 0.6963]], "relaxed_in": "r²SCAN", "before_relaxation": {"source": "a calculated one from the Alexandria database", "space_group": "P312", "cell": {"a": 5.772, "c": 5.514}, "sites": [["Ba", "1a", 0, 0, 0], ["Pb", "1d", "1/3", "2/3", 0.5], ["Os", "1f", "2/3", "1/3", 0.5], ["O", "6l", 0.4002, 0.0601, 0.6966]]}}, "values": {"formation_energy_eV_per_atom": -1.592, "energy_above_hull_meV_per_atom": 38, "cohesive_energy_eV_per_atom": 4.93, "band_gap_eV": 0.79, "gap_is_direct": false, "least_direct_gap_eV": 0.94, "density_g_per_cm3": 6.86, "volume_Å3_per_atom": 16.97, "magnetic_order": "none", "formation_energy_with_spin_orbit_eV_per_atom": -1.559, "band_gap_with_spin_orbit_eV": 0.61, "least_direct_gap_with_spin_orbit_eV": 0.71, "dimensions_of_bonding": 3, "is_polar": false, "nearest_neighbours_Å": {"Os–O": 1.87, "Pb–O": 2.34, "Ba–O": 2.69}, "neighbours": {"Ba": "6 O at 2.69 Å [BaO₆ octahedron, angles 86 to 103°]", "Pb": "6 O at 2.34 Å", "Os": "6 O at 1.87 Å [OsO₆ octahedron]", "O": "1 Os at 1.87 Å, 1 Pb at 2.34 Å (Os–O–Pb 102°) and 1 Ba at 2.69 Å"}, "shortest_distances_of_other_pairs_Å": {"Pb–Os": 3.29}, "lowest_mixture_of_other_formulas": [{"formula": "BaOsO5", "space_group": "R32", "share_of_atoms": 0.389, "formation_energy_eV_per_atom": -1.731, "structure_is_from": "our own calculations"}, {"formula": "Ba2OsO6", "space_group": "P-3m1", "share_of_atoms": 0.25, "formation_energy_eV_per_atom": -2.123, "structure_is_from": "our own calculations"}, {"formula": "Pb3O4", "space_group": "P4_2/mbc", "share_of_atoms": 0.194, "formation_energy_eV_per_atom": -1.166, "structure_is_from": "the Materials Project"}, {"formula": "PbOsO4", "space_group": "P2_1/c", "share_of_atoms": 0.167, "formation_energy_eV_per_atom": -1.198, "structure_is_by_analogy": true}], "energy_above_that_mixture_meV_per_atom": 38}, "notes_on_the_results": {"notes": ["Through its 6 O, Ba shares corners with 6 Pb and 6 Os. Through its 6 O, Pb shares edges with 3 Os, and corners with 6 Ba. Through its 6 O, Os shares edges with 3 Pb, and corners with 6 Ba.", "No moments survive from a start with parallel spins.", "The band gap is indirect, from a point near k = (0.32, 0.32, 0.06) to a point near k = (0, 0, 0.33). The least direct gap lies at a point near k = (0.35, −0.18, 0.02). Here k is in the reciprocal axes of the conventional cell.", "Spin–orbit coupling changes the gap by at most a third, and on average narrows the direct gaps by under a third of the least one, so the bands are taken not to be inverted by it.", "At its size, the gap in r²SCAN is typically 20 to 40% too narrow, by our tests, and can be under half the real one."]}, "run_times": {"relaxation_and_ground_state": ["The learned potential PET-MAD, first guess at the structure, which DFT may not use (9 atoms): 10 s on 4 vCPUs (AMD EPYC).", "r²SCAN single point, 4 runs (9 atoms): from 8 s (96 k-points) to 17 s (4×4×4 k-mesh, spin-polarised) on 4 vCPUs, summing to 56 s.", "r²SCAN relaxation (9 atoms, 150 k-points, 7 steps): 26 s on 4 vCPUs (Intel Xeon).", "r²SCAN single point with band energies, 3 runs (9 atoms, 150 k-points): from 13 s (bands at 24 k-points) to 32 s (bands at 118 k-points) on 4 vCPUs (Intel Xeon), summing to 63 s.", "r²SCAN+SOC single point with band energies, 2 runs (9 atoms, 96 k-points): 9 s (with a search for the band edges over many further k-points) and 10 s (bands at 13 k-points) on 16 vCPUs (Intel Xeon).", "Together these used 15 vCPU-minutes."]}}